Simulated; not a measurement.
{"material": "Mg3Hg", "space_group": "R32 (155)", "method": "Plane-wave PAW DFT in our DFT code, on a perfect, fully ordered crystal, which may really be disordered, or stable only at another pressure or temperature. The main method, r²SCAN, relaxed it at 0 K within its space group, and searched its primitive cell for a lower electronic or magnetic state. Its Fermi surface is in r²SCAN, PBEsol, LAK (the meta-GGA of Lebeda, Aschebrock and Kümmel), HSE06 and r²SCAN with spin–orbit coupling, all from that structure and any moments, with no further search. Spin–orbit coupling is left out unless it's named. The interpolated bands were cut into sheets at a row of energies, for a thermal mean at 295 K, and Chambers's formula was summed over the electrons' semiclassical orbits on them, without magnetic breakdown. Except in any section on phonons, the scattering isn't calculated. Every state is assumed to have either the same mean free path λ or the same relaxation time, whose size then cancels from the weak-field Hall coefficient. In r²SCAN, PBEsol, LAK, HSE06 and r²SCAN with spin–orbit coupling the sheets are the program's coarser ones, since the run with the usual ones failed. The Hall tensors for assumed scattering in r²SCAN, PBEsol, LAK, HSE06 and r²SCAN with spin–orbit coupling, at 295 K, and any bands' parts of them, come instead from further runs, in which our own code summed the weak-field limit of Chambers's formula over the sheets' triangles, with no orbits. Those sheets were cut at the usual accuracy.", "definitions": "The Hall tensor R is that of E = (R B) × J, and is negative for electrons. Its mean is a third of its trace. The Hall density is 1/|eR|, from that mean, and counts the carriers only for a single round pocket. ρλ is the resistivity times an equal path, and its mean is that of the mean conductivity. The Hall mobility is the size of the mean R over the mean resistivity, so in an anisotropic metal it mixes directions. It's left out where the anisotropy is extreme, or puts it above the mobility for every choice of axes. The ballistic conductance is per area of the named plane. x lies along a, y in the plane of a and b, and z at right angles to both.", "tests": "Our tests, as shares of a Hall tensor's largest component (or of 0.5e-10 m³/C, if that is more), for assumed scattering: in the main method, finer meshes and sheets moved about 4,000 metals' tensors at 0 K by a median 0.3%, about one in 100 by over 10%, and the worst by 56%. Our own sum over the triangles stands in for the orbits where the usual sheets failed, where ρλ differs over tenfold between directions, or where the tensors at 0 and 295 K lie very far apart. In PBEsol, VASP with BoltzTraP2 repeated 131 cells of up to 8 atoms within a median 2.5% for equal paths and 5% for equal times, though a tenth were over about 20% off, and the worst 73%. The finer settings moved the mean transverse magnetoresistance at 100 T nm by a median 0.3% of itself and up to 20%, where it's over 0.001%. HSE06's k-mesh is twice as coarse as the others', and neither it nor the phonons' meshes were tested.", "lab_check": "Our Hall coefficients missed their lab check, which was fixed beforehand for equal paths. In 15 nonmagnetic compounds at room temperature, two of them silicides and none an aluminide, the main method's differed from the measured ones by a median 59%, with one sign wrong, and 5 of 14 elements' signs were wrong too. For equal times the compounds' differed by 57%, with no sign wrong. With the phonons' own scattering they differed by 39%, with no sign wrong, in the 14 that gave a value. Most of the measurements are of films or were read off figures, and three doubtful ones were left out. Other studies of three of our worst misses, which we looked for only afterwards, differ from those used by up to tenfold and lie nearer to ours, so these figures may overstate our errors up to twofold.", "series": ["The Hg–Mg system: Hall coefficients"], "doubts": ["Some of these results are doubtful; see the notes after them."], "with_the_phonons'_scattering": "Its phonons weren't calculated, so its stability is unchecked too.", "Hall_coefficient_at_295_K_for_assumed_scattering_1e-10_m3_C": {"r²SCAN": {"equal_mean_free_paths": {"field along a": -0.674, "field along c": -1.41, "mean": -0.919}, "equal_relaxation_times": {"field along a": -0.281, "field along c": 2.07, "mean": 0.503}}, "PBEsol": {"equal_mean_free_paths": {"field along a": 0.457, "field along c": -0.644, "mean": 0.09}, "equal_relaxation_times": {"field along a": 0.088, "field along c": 2.15, "mean": 0.776}}, "LAK": {"equal_mean_free_paths": {"field along a": -0.276, "field along c": -0.976, "mean": -0.509}, "equal_relaxation_times": {"field along a": -0.341, "field along c": 2.22, "mean": 0.512}}, "HSE06": {"equal_mean_free_paths": {"field along a": -0.819, "field along c": -1.53, "mean": -1.06}, "equal_relaxation_times": {"field along a": -0.407, "field along c": 1.97, "mean": 0.384}}, "r²SCAN with spin–orbit coupling": {"equal_mean_free_paths": {"field along a": -1.3, "field along c": -0.143, "mean": -0.915}, "equal_relaxation_times": {"field along a": -0.743, "field along c": 2.61, "mean": 0.374}}}, "its_mean_for_equal_paths": {"sign": "The methods disagree on its sign.", "range_across_methods_1e-10_m3_C": 1.15, "as_percent_of_their_mean_size": 160.0, "equal_times_give_the_opposite_sign_in": ["r²SCAN", "LAK", "HSE06", "r²SCAN with spin–orbit coupling"]}, "from_that_mean": {"PBEsol": {"sign": "as of holes", "Hall_density_1e22_per_cm3": 69.5, "Hall_density_per_atom": 15.0, "Hall_mobility_for_each_nm_of_path_cm2_V_s": 0.0546}}, "by_band_in_r²SCAN_for_equal_paths": {"about": "The bands near the Fermi level, upwards in energy, but for those with next to no part. Two that a screw axis sticks together on a face of the zone count as one.", "bands": [{"percent_of_the_conductivity": 2.6, "part_of_the_mean_Hall_coefficient_1e-10_m3_C": 0.863}, {"percent_of_the_conductivity": 9.0, "part_of_the_mean_Hall_coefficient_1e-10_m3_C": 1.7}, {"percent_of_the_conductivity": 35.1, "part_of_the_mean_Hall_coefficient_1e-10_m3_C": 5.42}, {"percent_of_the_conductivity": 39.6, "part_of_the_mean_Hall_coefficient_1e-10_m3_C": -4.89}, {"percent_of_the_conductivity": 12.7, "part_of_the_mean_Hall_coefficient_1e-10_m3_C": -3.24}, {"percent_of_the_conductivity": 1.1, "part_of_the_mean_Hall_coefficient_1e-10_m3_C": -0.779}]}, "magnetoresistance": {"about": "The rise of the resistivity in a field, in % and to no finer than 0.001, for equal paths. It depends only on the field times the path. A mean is over fields and currents along x, y and z. These values have no lab check.", "transverse_mean": {"r²SCAN": {"100 T nm": 9.2, "1000 T nm": 150.0}, "PBEsol": {"100 T nm": 10.0, "1000 T nm": 160.0}, "LAK": {"100 T nm": 9.1, "1000 T nm": 150.0}, "HSE06": {"100 T nm": 9.6, "1000 T nm": 150.0}, "r²SCAN with spin–orbit coupling": {"100 T nm": 8.6, "1000 T nm": 150.0}}, "longitudinal_mean": {"r²SCAN": {"100 T nm": 4.9, "1000 T nm": 59.0}, "PBEsol": {"100 T nm": 5.6, "1000 T nm": 65.0}, "LAK": {"100 T nm": 4.9, "1000 T nm": 60.0}, "HSE06": {"100 T nm": 5.2, "1000 T nm": 62.0}, "r²SCAN with spin–orbit coupling": {"100 T nm": 4.5, "1000 T nm": 56.0}}, "in_r²SCAN_at_100_T_nm": {"field along x": {"current along x": 5.2, "current along y": 9.6, "current along z": 11.0}, "field along y": {"current along x": 9.7, "current along y": 4.8, "current along z": 11.0}, "field along z": {"current along x": 7.1, "current along y": 7.1, "current along z": 4.7}}}, "Fermi_surface": {"r²SCAN": {"rho_lambda_1e-16_ohm_m2": {"along a": 17.0, "along c": 18.7, "mean": 17.5}, "mean_speed_1e5_m_s": 7.38, "ballistic_conductance_1e15_S_m2": {"(0001)": 0.414, "(10-10)": 0.438, "(11-20)": 0.434, "(10-11)": 0.435}}, "PBEsol": {"rho_lambda_1e-16_ohm_m2": {"along a": 16.1, "along c": 17.2, "mean": 16.5}, "mean_speed_1e5_m_s": 7.27, "ballistic_conductance_1e15_S_m2": {"(0001)": 0.443, "(10-10)": 0.465, "(11-20)": 0.459, "(10-11)": 0.461}}, "LAK": {"rho_lambda_1e-16_ohm_m2": {"along a": 17.0, "along c": 18.8, "mean": 17.6}, "mean_speed_1e5_m_s": 7.57, "ballistic_conductance_1e15_S_m2": {"(0001)": 0.412, "(10-10)": 0.438, "(11-20)": 0.434, "(10-11)": 0.436}}, "HSE06": {"rho_lambda_1e-16_ohm_m2": {"along a": 16.5, "along c": 17.7, "mean": 16.9}, "mean_speed_1e5_m_s": 8.04, "ballistic_conductance_1e15_S_m2": {"(0001)": 0.432, "(10-10)": 0.453, "(11-20)": 0.448, "(10-11)": 0.449}}, "r²SCAN with spin–orbit coupling": {"rho_lambda_1e-16_ohm_m2": {"along a": 19.1, "along c": 19.6, "mean": 19.3}, "mean_speed_1e5_m_s": 6.85, "ballistic_conductance_1e15_S_m2": {"(0001)": 0.384, "(10-10)": 0.392, "(11-20)": 0.389, "(10-11)": 0.391}}}, "at_0_K": {"Hall_coefficient_1e-10_m3_C": {"r²SCAN": {"equal_mean_free_paths": {"field along a": 0.192, "field along c": -2.75, "mean": -0.791}, "equal_relaxation_times": {"field along a": -0.327, "field along c": 1.84, "mean": 0.395}}}, "largest_change_of_a_component_with_finer_meshes_and_sheets_in_r²SCAN": {"equal_mean_free_paths": {"1e-10_m3_C": 0.029, "percent_of_the_largest_component": 1.1}, "equal_relaxation_times": {"1e-10_m3_C": 0.003, "percent_of_the_largest_component": 0.2}}}, "copper_calculated_likewise": {"Hall_coefficient_at_295_K_1e-10_m3_C": {"with_the_phonons'_scattering": {"r²SCAN": -0.399, "PBEsol": -0.389, "RPBE": -0.477}, "equal_mean_free_paths": {"r²SCAN": -0.357, "PBEsol": -0.358, "LAK": -0.35, "HSE06": -0.375}, "equal_relaxation_times": {"r²SCAN": -0.452, "PBEsol": -0.453, "LAK": -0.444, "HSE06": -0.472}}, "transverse_magnetoresistance_at_100_T_nm_percent": {"r²SCAN": 0.027, "PBEsol": 0.027, "LAK": 0.027, "HSE06": 0.028}}, "structure_in_r²SCAN": {"conventional_cell": {"lengths_A": [8.2572, 8.2572, 26.306], "angles_deg": [90.0, 90.0, 120.0]}, "primitive_vectors_A": [[4.1286, 2.3836, 8.7687], [-4.1286, 2.3836, 8.7687], [0.0, -4.7673, 8.7687]], "fractional_sites": [["Mg", 0.0559, 0.0559, 0.0559], ["Mg", 0.9441, 0.9441, 0.9441], ["Mg", 0.1788, 0.1788, 0.1788], ["Mg", 0.8212, 0.8212, 0.8212], ["Mg", 0.3646, 0.3646, 0.3646], ["Mg", 0.6354, 0.6354, 0.6354], ["Mg", 0.7296, 0.4688, 0.9748], ["Mg", 0.9748, 0.7296, 0.4688], ["Mg", 0.4688, 0.9748, 0.7296], ["Mg", 0.0252, 0.5312, 0.2704], ["Mg", 0.5312, 0.2704, 0.0252], ["Mg", 0.2704, 0.0252, 0.5312], ["Mg", 0.5839, 0.8305, 0.2536], ["Mg", 0.2536, 0.5839, 0.8305], ["Mg", 0.8305, 0.2536, 0.5839], ["Mg", 0.7464, 0.1695, 0.4161], ["Mg", 0.1695, 0.4161, 0.7464], ["Mg", 0.4161, 0.7464, 0.1695], ["Hg", 0.32, 0.68, 0.0], ["Hg", 0.0, 0.32, 0.68], ["Hg", 0.68, 0.0, 0.32], ["Hg", 0.172, 0.828, 0.5], ["Hg", 0.5, 0.172, 0.828], ["Hg", 0.828, 0.5, 0.172]]}, "notes_on_the_results": {"doubts": ["In HSE06 the program warned of a possible lower state, with a gap or unpaired spins, though true metals can get that warning too. None was searched for.", "The mean Hall coefficient's sign depends on the scattering: r²SCAN's for equal paths is the opposite of that for equal times, and so may be wrong.", "In r²SCAN its bands' parts of the mean Hall coefficient for equal paths nearly cancel, so unequal scattering could change even its sign.", "In PBEsol the Hall tensor's terms change sharply with energy, which our row of energies may not resolve, so at 295 K it may be 10% off or more."]}, "run_times": ["r²SCAN relaxation of the crystal, with a search for lower electronic states, in our DFT code (24 atoms): 701 s on 32 vCPUs (AMD EPYC).", "r²SCAN Fermi sheets at 295 K, with their orbits in a magnetic field, in our DFT code, in which at least one calculation stopped for want of memory: 505 s on 16 vCPUs (Intel Xeon).", "r²SCAN Fermi sheets at 295 K, with their orbits in a magnetic field, in our DFT code (24 atoms): 680 s on 16 vCPUs (Intel Xeon).", "r²SCAN Fermi sheets at 0 K, with their orbits in a magnetic field, in our DFT code, 2 runs (24 atoms): 111 to 440 s each on 16 vCPUs (AMD EPYC, Intel Xeon).", "PBEsol Fermi sheets at 295 K, with their orbits in a magnetic field, in our DFT code, in which at least one calculation stopped for want of memory: 160 s on 16 vCPUs (AMD EPYC).", "PBEsol Fermi sheets at 295 K, with their orbits in a magnetic field, in our DFT code (24 atoms): 396 s on 16 vCPUs (AMD EPYC 9755).", "LAK Fermi sheets at 295 K, with their orbits in a magnetic field, in our DFT code, in which at least one calculation stopped for want of memory: 195 s on 16 vCPUs (AMD EPYC).", "LAK Fermi sheets at 295 K, with their orbits in a magnetic field, in our DFT code (24 atoms): 301 s on 16 vCPUs (AMD EPYC 9755).", "HSE06 Fermi sheets at 295 K, with their orbits in a magnetic field, in our DFT code, in which at least one calculation stopped for want of memory: 587 s on 16 vCPUs (AMD EPYC).", "HSE06 Fermi sheets at 295 K, with their orbits in a magnetic field, in our DFT code (24 atoms): 528 s on 16 vCPUs (Intel Xeon).", "r²SCAN with spin–orbit coupling Fermi sheets at 295 K, with their orbits in a magnetic field, in our DFT code, in which at least one calculation stopped for want of memory, 2 runs: 407 to 587 s each on 16 vCPUs (AMD EPYC).", "r²SCAN with spin–orbit coupling Fermi sheets at 295 K, with their orbits in a magnetic field, in our DFT code (24 atoms): 252 s on 32 vCPUs (AMD EPYC).", "r²SCAN Fermi sheets at 295 K, for the sum over their triangles, in our DFT code, in which at least one calculation stopped for want of memory: 128 s on 16 vCPUs (Intel Xeon).", "r²SCAN Fermi sheets at 295 K, for the sum over their triangles, in our DFT code (24 atoms): 1,112 s on 32 vCPUs (AMD EPYC).", "PBEsol Fermi sheets at 295 K, for the sum over their triangles, in our DFT code, in which at least one calculation stopped for want of memory: 109 s on 16 vCPUs (AMD EPYC).", "PBEsol Fermi sheets at 295 K, for the sum over their triangles, in our DFT code (24 atoms): 3,264 s on 32 vCPUs (Intel Xeon).", "LAK Fermi sheets at 295 K, for the sum over their triangles, in our DFT code, in which at least one calculation stopped for want of memory: 139 s on 16 vCPUs (AMD EPYC 9755).", "LAK Fermi sheets at 295 K, for the sum over their triangles, in our DFT code (24 atoms): 2,294 s on 32 vCPUs (Intel Xeon).", "HSE06 Fermi sheets at 295 K, for the sum over their triangles, in our DFT code, in which at least one calculation stopped for want of memory: 671 s on 16 vCPUs (Intel Xeon).", "HSE06 Fermi sheets at 295 K, for the sum over their triangles, in our DFT code (24 atoms): 7,410 s on 32 vCPUs (Intel Xeon).", "r²SCAN with spin–orbit coupling Fermi sheets at 295 K, for the sum over their triangles, in our DFT code, in which at least one calculation stopped for want of memory: 1,543 s on 16 vCPUs (Intel Xeon).", "r²SCAN with spin–orbit coupling Fermi sheets at 295 K, for the sum over their triangles, in our DFT code, in which at least one calculation stopped for want of memory: 170 s on 32 vCPUs (AMD EPYC).", "r²SCAN with spin–orbit coupling Fermi sheets at 295 K, for the sum over their triangles, in our DFT code (24 atoms): 7,546 s on 32 vCPUs (AMD EPYC)."]}